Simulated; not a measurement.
{"formula": "CdP4O11", "space_group": "P-1", "property": "Bader charges", "method": {"name": "r²SCAN, with Bader's analysis of the density", "program": "our DFT code", "known_error": "In our tests on over 100 crystals, our DFT code's and VASP's mean charges of an element differed by 0.01 e in the median, and by about 0.3 e at most, in perchlorates, where our DFT code's match a calculation with all the electrons."}, "notes": ["Sites are numbered by element in the order of the structure's list, and are given only where an element's atoms differ by 0.05 e or more.", "A Bader charge is not an oxidation state: in a salt it's usually smaller, and in an alloy it also counts how the atoms share the space.", "Our own script averages the atoms' charges, and gives any maximum of the density on a bond between two like atoms of a non-metal or metalloid to those atoms.", "The remaining notes are on the crystal's structure and ground state.", "The gap in r²SCAN is typically 20 to 30% too narrow, by our tests."], "values": {"mean_charges_e": {"Cd": 1.51, "P": 3.88, "O": -1.55}, "charges_of_unlike_sites_e": {"O1": -1.51, "O2": -1.5, "O3": -1.51, "O4": -1.59, "O5": -1.59, "O6": -1.6, "O7": -1.5, "O8": -1.6, "O9": -1.5, "O10": -1.5, "O11": -1.51, "O12": -1.6, "O13": -1.61, "O14": -1.5, "O15": -1.51, "O16": -1.6, "O17": -1.51, "O18": -1.51, "O19": -1.6, "O20": -1.6, "O21": -1.5, "O22": -1.6}, "mean_basin_volumes_Å3": {"Cd": 14.4, "P": 2.9, "O": 16.9}}, "structure": {"cell": {"a": 9.431, "b": 9.468, "c": 10.926, "alpha": 108.8, "beta": 108.9, "gamma": 90.18}, "sites": [["Cd", "2i", 0.226, 0.2631, 0.4866], ["Cd", "2i", 0.2603, 0.7583, 0.0207], ["P", "2i", 0.085, 0.4373, 0.7466], ["P", "2i", 0.1039, 0.2334, 0.9107], ["P", "2i", 0.1086, 0.9141, 0.7717], ["P", "2i", 0.231, 0.5844, 0.3935], ["P", "2i", 0.2548, 0.9139, 0.5624], ["P", "2i", 0.421, 0.0905, 0.277], ["P", "2i", 0.4278, 0.2434, 0.0793], ["P", "2i", 0.4412, 0.566, 0.2378], ["O", "2i", 0.027, 0.7558, 0.0454], ["O", "2i", 0.0436, 0.1686, 0.2813], ["O", "2i", 0.0741, 0.3255, 0.6123], ["O", "2i", 0.0894, 0.5452, 0.2579], ["O", "2i", 0.0995, 0.0909, 0.7861], ["O", "2i", 0.1432, 0.3644, 0.8667], ["O", "2i", 0.1729, 0.5869, 0.8047], ["O", "2i", 0.1788, 0.8609, 0.6494], ["O", "2i", 0.1846, 0.0249, 0.5032], ["O", "2i", 0.222, 0.5162, 0.4937], ["O", "2i", 0.2238, 0.9156, 0.9017], ["O", "2i", 0.25, 0.2413, 0.0378], ["O", "2i", 0.2591, 0.7625, 0.448], ["O", "2i", 0.3057, 0.9585, 0.2108], ["O", "2i", 0.3211, 0.585, 0.1197], ["O", "2i", 0.3648, 0.5376, 0.3426], ["O", "2i", 0.4, 0.23, 0.3775], ["O", "2i", 0.4221, 0.3252, 0.6834], ["O", "2i", 0.4232, 0.9698, 0.6542], ["O", "2i", 0.4673, 0.132, 0.1601], ["O", "2i", 0.4836, 0.2095, 0.964], ["O", "2i", 0.4944, 0.4009, 0.1916]], "relaxed_in": "r²SCAN", "starting_structure": "a calculated one from the Materials Project"}, "ground_state": {"method": "r²SCAN", "program": "our DFT code", "energy_above_hull_meV_per_atom": 0, "magnetic_order": "none"}, "notes_on_the_results": {"notes": ["The basins leave out 2% of the cell, where the density is under 0.001 electrons per bohr³."]}, "run_times": {"this_property": ["Our DFT code, r²SCAN single point with Bader charges (64 atoms, 48 k-points): 58 s on 16 vCPUs (AMD EPYC)."]}}